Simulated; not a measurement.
{"formula": "YSc2In3Se6", "space_group": "C2/m", "property": "band gap under pressure", "method": {"name": "r²SCAN+rVV10, from cells of slightly less and more volume with the shape and atoms relaxed, at 0 K", "program": "dft", "known_error": "In our tests of r²SCAN on nine mostly stiff crystals without moments, the gap's dE/d ln V was on average 1.0 eV from the measured one and its dE/dP 7 meV per GPa, though a soft crystal's error per GPa can be many times that."}, "caution": "The crystal's structure or ground state is in some doubt; see the notes after the results.", "values": {"gap_slope_with_pressure_meV_per_GPa": -121, "gap_slope_with_log_volume_eV": 5.54, "least_direct_gap_slope_with_log_volume_eV": 2.3, "hydrostatic_bulk_modulus_GPa": 45.8}, "structure": {"cell": {"a": 6.879, "b": 11.895, "c": 7.959, "beta": 106.67}, "sites": [["Y", "2a", 0, 0, 0], ["Sc", "4g", 0, 0.3332, 0], ["In", "2d", 0, 0.5, 0.5], ["In", "4h", 0, 0.1625, 0.5], ["Se", "4i", 0.2799, 0, 0.7994], ["Se", "8j", 0.2414, 0.1733, 0.2053]], "relaxed_in": "r²SCAN+rVV10", "starting_structure": "a calculated one from the Alexandria database"}, "ground_state": {"method": "r²SCAN+rVV10", "program": "dft", "energy_above_hull_meV_per_atom": 40, "band_gap_eV": 0.44, "magnetic_order": "none"}, "notes_on_the_results": {"notes": ["With 2% less and more volume (steps of 0.02 in ln V), and the shape and atoms relaxed, the pressure changes by +0.95 and −0.88 GPa, which is a bulk modulus of 45.8 GPa. Each 1% of volume changes a by 0.34%, b by 0.35% and c by 0.31%, and the angles too.", "The r²SCAN+rVV10 gap changes by −113 meV when squeezed and by +108 meV when stretched, so dE/d ln V is 5.54 eV and dE/dP is −120.9 meV per GPa.", "The least direct gap changes by −48 meV when squeezed and by +44 meV when stretched, so its dE/d ln V is 2.30 eV and its dE/dP is −50.2 meV per GPa.", "The remaining notes are on the crystal's structure and ground state.", "In r²SCAN+rVV10, a gap as narrow as this crystal's is often half the real one, or less."]}, "run_times": {"this_property": ["r²SCAN+rVV10 relaxation in a fixed cell, 9 runs (12 atoms, 160 k-points): from 11 s (1 step) to 52 s (3 steps) on 16 vCPUs (AMD EPYC), summing to 3.4 min.", "r²SCAN+rVV10 single point with band energies, 3 runs (12 atoms, 84 k-points): from 9 s (bands at 58 k-points) to 12 s (bands at 63 k-points) on 16 vCPUs (AMD EPYC), summing to 33 s.", "Together these used 63 vCPU-minutes."]}}